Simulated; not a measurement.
{"subject": "Diffusion of one Os adatom on monolayer 1T-HfS₂", "series": ["Adatoms on monolayer 1T-HfS₂, in which the adatom changes", "Os adatoms on free-standing monolayers, in which the monolayer changes"], "substrate": "The cell has Hf₁₆S₃₂ and one adatom, in 14.53 × 14.53 Å at 60°, and is 18.4 Å high. The sheet is free-standing, with no atom held, and its unstrained r²SCAN+rVV10 lattice constant is 3.634 Å. The clean slab was relaxed in each semilocal method, also from one random shake, which found nothing lower by over 0.02 eV.", "method": {"r²SCAN+rVV10": "Plane-wave PAW in the DFT code, with a cutoff of 570 eV (the middle of a smooth one), 2 × 2 k-points centred on Γ, Gaussian smearing of 0.01 eV extrapolated to zero, and a dipole correction. Spin is collinear, with a free moment. Each site and saddle is converged to 0.03 eV/Å on DFT's own forces, and each saddle's DFT curvature along its path is negative or nearly zero, unless a doubt says otherwise. Forces had an SCF tolerance of 1e-6 eV an atom, which is looser than the default. Each energy had the default, and the program's search for lower electronic states.", "rev-vdW-DF2": "Converged in the same way at its own lattice constant (-0.1%), with a cutoff of 420 eV. r²SCAN+rVV10's points didn't give its barriers, so it had a search of its own, from those paths.", "PBEsol": "Converged in the same way at its own lattice constant (-1.0%), with a cutoff of 420 eV. Its points began at r²SCAN+rVV10's, and it had no search of its own for other sites or paths.", "HSE06+D3(BJ)": "Single points on r²SCAN+rVV10's structures, at 420 eV, with the search for lower electronic states. D3 has its published weights, under which its coefficients can jump along a path, so the barriers are HSE06's without it. Only each route's highest saddle was repeated.", "search": "The learned potential PET-MAD-S v1.6.0 and then PET-OMat-S v1.0.0, corrected to this case's 25 r²SCAN+rVV10 points, proposed the structures. From 8 unlike places it found 3 sites and traced 3 paths between sites. Exchange with the surface's atoms isn't covered. Every energy here is DFT's, but which sites a saddle joins, and the stability of each point in other directions, rest on that corrected potential.", "left_out": "The energies have no zero-point or thermal part, and no spin–orbit coupling. The cell is neutral, and the surface has no defects but those named."}, "known_errors": ["Against 87 measured barriers on flat faces, mostly of metals, r²SCAN+rVV10's median error is 26% (0.08 eV), more often too high than too low, which misses our mark of 20%. Between cases that share an adatom or a substrate and differ by over 0.1 eV, it has the right order in 169 of 186 pairs, with a mean error of 47% of the mean difference. The measurements have errors too, and those of different laboratories sometimes differ severalfold. Only 9 of them aren't on metals (Ge(001), Si(001), TiO2(110), graphene), and there the median error is 31% (0.09 eV), or 26% in PBEsol.", "Against 26 measured adsorption energies of metal atoms, nearly all on metals, r²SCAN+rVV10's median error is 26% (0.53 eV; always guessing the measured median gives 15%), and it binds too strongly in 21. That misses our mark of 10%.", "A harder search from other starts, begun on another potential, was made for 10 random cases of this sort. It changed 1 of 8 barriers by over 0.03 eV (+0.03 eV), and 1 more had a value in only one of the searches. Rearranged structures are only met by chance, and it met one over 0.1 eV below the usual search's lowest in none of those cases. In one its lowest site was 0.4 eV (15%) higher.", "In 5 random cases on sheets, a wider cell changed barriers by a mean of 0.01 eV (2% of their mean size) and at most 0.02 eV, and adsorption energies by a mean of 0.03 eV (1% of their mean size) and at most 0.08 eV. In 1 case the larger cell gave no barrier."], "meanings": "An adsorption energy is from the clean slab and the free atom, and is negative where the atom binds. A barrier for hopping is the highest saddle on the lowest route that was found from the adatom's lowest site to a copy of it, less that site's energy. A structure counts as rearranged, and not as a site, if an atom of the slab has left its place, or if the adatom lies over 2 Å below where it would touch the slab from above (by covalent radii).", "doubts": ["Some of these results are doubtful; see the notes after them."], "energies_eV": {"barrier for hopping, in the easiest direction": {"r²SCAN+rVV10": 0.849, "rev-vdW-DF2": 0.563, "PBEsol": 0.625, "HSE06": 0.89}, "adsorption energy": {"r²SCAN+rVV10": -4.958, "rev-vdW-DF2": -5.228, "PBEsol": -6.143, "HSE06+D3(BJ)": -4.767}}, "agreement_between_methods": ["The barrier for hopping spans 0.327 eV among these 4 methods, or 45% of their mean size.", "The adsorption energy spans 1.376 eV among these 4 methods, or 26% of their mean size.", "They agree on the sign of each energy that more than one of them gives."], "rates_per_second": {"about": "At 25, 100, 250 and 400 °C, for crossing one copy of that saddle from the site that its barrier counts from, by transition-state theory with no tunnelling or recrossing. The prefactors haven't been checked against measurements, and an error of 0.1 eV in a barrier changes a rate 49-fold at 25 °C and 5.6-fold at 400 °C.", "hopping, in the easiest direction": {"prefactor": "6.2e12, 7.8e12, 1.1e13, 1.4e13 (assumed to be kT/h, so these rates may be tenfold off or more)", "r²SCAN+rVV10": "2.8e-2, 2.7e1, 7.2e4, 6.2e6", "rev-vdW-DF2": "1.9e3, 1.9e5, 4.1e7, 8.5e8", "PBEsol": "1.7e2, 2.8e4, 1.0e7, 2.9e8", "HSE06": "5.6e-3, 7.4e0, 2.9e4, 3.0e6", "fastest_over_slowest": "3.4e5, 2.6e4, 1.4e3, 2.8e2"}}, "routes_in_r²SCAN+rVV10": {"barrier for hopping, in the easiest direction": "Routes of this height span the whole plane. On the corrected potential one of them has 4 moves, of 1.4, 0.9, 0.9 and 1.4 Å, and advances by (-1.8, 3.1) Å."}, "sites_and_saddles_in_r²SCAN+rVV10": {"lowest site": {"place": "the site above a chalcogen of the lower plane", "nearest_neighbours_A": "3 S at 2.30, 3 Hf at 2.83", "height_over_the_clean_slab's_outermost_atom_A": 0.58, "most_displaced_atom_of_the_slab": "S, by 0.19 Å", "adatom's_Bader_charge_e": 0.11, "adatom's_Hirshfeld_moment_muB": 1.38, "cell's_moment_muB": 2.0, "highest_filled_and_lowest_empty_level_at_the_sampled_k_points_from_the_vacuum_eV": {"r²SCAN+rVV10": [-5.94, -4.97], "HSE06+D3(BJ)": [-6.24, -4.64]}, "atoms_around_the_adatom_A": "Os 0.00 0.00 0.00; S 1.95 -1.12 -0.46; S 0.00 2.25 -0.46; S -1.95 -1.12 -0.46; Hf 1.77 1.02 -1.96; Hf 0.00 -2.05 -1.96; Hf -1.77 1.02 -1.96; S 0.00 0.00 -3.51"}, "saddle of the hop": {"energy_over_the_lowest_site_eV": 0.849, "nearest_neighbours_A": "1 S at 2.27, 1 S at 2.36, 1 S at 2.40, 1 Hf at 2.53, 1 Hf at 2.68", "height_over_the_clean_slab's_outermost_atom_A": 0.14, "most_displaced_atom_of_the_slab": "S, by 1.00 Å, with its neighbours 1 Os at 2.27, 1 Hf at 2.48, 1 Hf at 2.72 Å", "adatom's_Bader_charge_e": -0.01, "adatom's_Hirshfeld_moment_muB": 0.0, "highest_filled_and_lowest_empty_level_at_the_sampled_k_points_from_the_vacuum_eV": {"r²SCAN+rVV10": [-5.94, -4.99], "HSE06+D3(BJ)": [-6.24, -4.78]}, "adatom's_rough_share_of_the_motion_along_the_path": 0.34, "atoms_around_the_adatom_A": "Os 0.00 0.00 0.00; S -1.04 1.94 0.54; S 1.44 -1.85 -0.26; S -1.84 -1.54 0.06; Hf 1.29 0.24 -2.16; Hf -2.21 0.48 -1.43; S 2.85 1.24 -0.29; Hf -0.44 -2.69 -1.72; S -0.66 -0.76 -3.34; Hf -0.53 3.46 -1.35; S 1.21 2.57 -3.02"}, "other site 1": {"energy_over_the_lowest_site_eV": 0.483, "nearest_neighbours_A": "2 S at 2.34, 1 Hf at 2.45", "height_over_the_clean_slab's_outermost_atom_A": -0.18, "most_displaced_atom_of_the_slab": "Hf, by 1.05 Å, with its neighbours 1 Os at 2.45, 1 S at 2.46, 2 S at 2.47 Å", "adatom's_Bader_charge_e": -0.01, "adatom's_Hirshfeld_moment_muB": 0.0, "highest_filled_and_lowest_empty_level_at_the_sampled_k_points_from_the_vacuum_eV": {"r²SCAN+rVV10": [-6.03, -5.0]}, "atoms_around_the_adatom_A": "Os 0.00 0.00 0.00; S -2.28 0.16 0.49; S 2.28 0.16 0.49; Hf 0.00 -0.85 -2.30; S 0.00 2.46 0.41; S 0.00 -2.52 -0.15; Hf 1.79 1.98 -1.25; Hf -1.79 1.98 -1.26; S 0.00 1.46 -3.14; Hf 3.66 -0.93 -1.24; Hf -3.67 -0.93 -1.24; S 2.08 -2.04 -2.90; S -2.08 -2.04 -2.90"}}, "in_the_other_searches": {"rev-vdW-DF2": {"lowest site": {"place": "the site above a chalcogen of the lower plane", "nearest_neighbours_A": "3 S at 2.29, 3 Hf at 2.84", "size_of_the_adatom's_moment_muB": 1.22}, "saddle of the easiest hop": {"nearest_neighbours_A": "1 S at 2.27, 1 S at 2.37, 1 S at 2.41, 1 Hf at 2.55, 1 Hf at 2.68", "size_of_the_adatom's_moment_muB": 0.0}}}, "clean_surface": {"band_edges_on_a_Γ_centred_3x3_mesh_from_the_vacuum_eV": {"r²SCAN+rVV10": [-6.71, -5.08], "HSE06+D3(BJ)": [-7.02, -4.89]}, "the_same_at_the_k_points_of_the_adatom's_runs,_which_can_miss_the_edges": {"r²SCAN+rVV10": [-6.71, -5.08], "HSE06+D3(BJ)": [-7.02, -4.89]}}, "free_atom": {"moment_muB": {"r²SCAN+rVV10": 4.0, "rev-vdW-DF2": 4.0, "PBEsol": 4.0, "HSE06+D3(BJ)": 4.0}}, "notes_on_the_results": {"doubts": ["In r²SCAN+rVV10, rev-vdW-DF2, PBEsol and HSE06+D3(BJ) the spin differs between a site and its saddle. The barrier assumes that it changes freely, and a crossing of the two states elsewhere on the path could lie higher."]}, "run_times": ["r²SCAN+rVV10 scan of a sheet's lattice constant in the DFT code (3 atoms): 15 s on 8 vCPUs (AMD EPYC).", "r²SCAN+rVV10 relaxation of a clean slab (48 atoms): 100 s on 16 vCPUs (AMD EPYC).", "search for sites and paths on the learned potential PET-MAD-S v1.6.0 (49 atoms): 283 s on 8 vCPUs (AMD EPYC).", "r²SCAN+rVV10 single points that steer the search in the DFT code, 4 runs (49 atoms): 15 to 25 s each on one H100.", "search for sites and paths on the learned potential PET-OMat-S v1.0.0, corrected to the DFT points so far, 7 runs (49 atoms): 79 to 209 s each on 8 vCPUs (AMD EPYC, Intel Xeon).", "r²SCAN+rVV10 points that settle a minimum, and its search for lower states, in the DFT code, 2 runs (49 atoms): 37 to 52 s each on one H100.", "r²SCAN+rVV10 points that settle a saddle, and its search for lower states, in the DFT code, 2 runs (49 atoms): 65 to 70 s each on one H100.", "r²SCAN+rVV10 single point of a clean slab, with the search for lower states, in the DFT code (48 atoms): 295 s on 16 vCPUs (Intel Xeon).", "r²SCAN+rVV10 states of a free atom in the DFT code (1 atoms): 363 s on 8 vCPUs (AMD EPYC).", "r²SCAN+rVV10 single point of a clean slab, for its band edges, in the DFT code (48 atoms): 9 s on one H200.", "rev-vdW-DF2 scan of a sheet's lattice constant in the DFT code (3 atoms): 22 s on 8 vCPUs (AMD EPYC).", "rev-vdW-DF2 relaxation of a clean slab, 2 runs (48 atoms): 21 to 74 s each on 16 vCPUs (AMD EPYC).", "rev-vdW-DF2 single point of a clean slab, with the search for lower states, in the DFT code (48 atoms): 48 s on 16 vCPUs (AMD EPYC).", "rev-vdW-DF2 states of a free atom in the DFT code (1 atoms): 43 s on 8 vCPUs (AMD EPYC).", "rev-vdW-DF2 points that settle a minimum, and its search for lower states, in the DFT code, 2 runs (49 atoms): 23 to 31 s each on one H100.", "rev-vdW-DF2 points that settle a saddle, and its search for lower states, in the DFT code, 3 runs (49 atoms): 43 to 100 s each on one H100.", "rev-vdW-DF2 single points that steer the search in the DFT code (49 atoms): 22 s on one H100.", "PBEsol scan of a sheet's lattice constant in the DFT code (3 atoms): 12 s on 8 vCPUs (AMD EPYC).", "PBEsol relaxation of a clean slab, 2 runs (48 atoms): 11 to 49 s each on 16 vCPUs (AMD EPYC).", "PBEsol single point of a clean slab, with the search for lower states, in the DFT code (48 atoms): 43 s on 16 vCPUs (AMD EPYC).", "PBEsol states of a free atom in the DFT code (1 atoms): 23 s on 8 vCPUs (AMD EPYC).", "PBEsol points that settle a minimum, and its search for lower states, in the DFT code (49 atoms): 22 s on one H100.", "PBEsol points that settle a saddle, and its search for lower states, in the DFT code, 2 runs (49 atoms): 29 to 71 s each on one H100.", "HSE06+D3(BJ) single point of a clean slab, with the search for lower states, in the DFT code (48 atoms): 32 s on one H200.", "HSE06+D3(BJ) states of a free atom in the DFT code (1 atoms): 183 s on 8 vCPUs (Intel Xeon).", "HSE06+D3(BJ) single point of a clean slab, for its band edges, in the DFT code (48 atoms): 13 s on one H200.", "HSE06+D3(BJ) single points, with the search for lower states, in the DFT code (49 atoms): 51 s on one H100."]}